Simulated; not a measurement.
{"formula": "MnPt7Ge2Bi2", "space_group": "I4/mmm", "property": "magnetocrystalline anisotropy and orbital moments", "method": {"name": "r²SCAN with spin–orbit coupling, in the projected form, by second variation, summed by tetrahedra", "program": "dft", "known_error": "On 20 ferromagnetic metals in our tests, given their measured structures and orders, it had the measured easy direction for 16 and the anisotropy constant within a factor of two for 10, but another order can reverse its sign. r²SCAN has no unique form for spins that can tilt. On 60 random magnets with small cells, in the DFT code but with smearing, older PAW data and coarser k-meshes, the spin–orbit part in its multicollinear form, which we trust less, differed from the projected form's by a median of 21%, and had the other sign for 6. In the projected form, second variation came within 10% of self-consistent runs for 56 of the 58 of those that had both."}, "notes": ["With so heavy an element, second variation can be a third off a self-consistent result.", "The anisotropy is for 0 K, and includes the dipolar energy. We haven't tested the orbital moments against measurements.", "An element's sites are numbered as they come in the structure.", "The remaining notes are on the crystal's structure and ground state.", "r²SCAN can give a metal moments that are too large, or that the real one lacks, and can choose the wrong order."], "structure": {"cell": {"a": 3.927, "c": 30.367}, "sites": [["Mn", "2a", 0, 0, 0], ["Pt", "2b", 0, 0, 0.5], ["Pt", "4e", 0, 0, 0.3042], ["Pt", "8g", 0, 0.5, 0.0656], ["Ge", "4e", 0, 0, 0.3841], ["Bi", "4e", 0, 0, 0.2106]], "relaxed_in": "r²SCAN", "starting_structure": "a calculated one from the Alexandria database"}, "values": {"anisotropy_constant_MJ_per_m3": -0.82, "anisotropy_energy_meV_per_magnetic_atom": -1.2, "easy_plane_at_right_angles_to": "c", "direction_is_clear_of_the_k_point_error": true, "orbital_moments_μB": {"spins along c": {"Mn": 0.039, "Pt1": 0.003, "Pt2": 0.003, "Pt3": -0.007, "Ge": -0.002}, "spins along a": {"Mn": 0.024, "Pt1": -0.01, "Pt2": 0.004, "Pt3": -0.001, "Ge": 0.004}}}, "ground_state": {"method": "r²SCAN", "program": "dft", "energy_above_hull_meV_per_atom": 50, "magnetic_order": "antiferromagnetic"}, "notes_on_the_results": {"notes": ["In the calculated order, spins are parallel out to 14.16 Å, and opposed in all of the Mn–Mn pairs at 15.44 Å and in none at 15.71 Å. The real crystal's pattern can be another.", "Spin–orbit coupling is added to the collinear state by second variation. In r²SCAN the spin moments within atomic spheres are Mn ±4.06, Pt1 ±0.11, Pt3 ±0.04 μB.", "The spins lie in the plane at right angles to c. Along c they cost 1.20 meV per magnetic atom more, so K = −0.82 MJ/m³, to within about 0.08 from the k-points and how they are summed.", "In meV per magnetic atom, the energy along a less that along c is made of −0.93 from spin–orbit coupling in second variation with smearing, −0.16 from removing the smearing and −0.11 from the dipolar fields between the atoms (without a sample's shape). Half the change in each element's spin–orbit energy is Mn +0.35, Pt −1.22, Ge +0.07, Bi −0.26. That splits what two elements cause together equally between them, and would add up to the first part if second order were exact.", "Orbital moments are means over a site's atoms, projected on orthogonalised (Löwdin) atomic orbitals, in second variation, and positive where parallel to the atom's spin.", "The dipolar part is summed over the spin density of the run without spin–orbit coupling. It leaves out each atom's field on itself, taking an atom to be all the points that lie nearest to it.", "In its projected form, r²SCAN sees the spin density only along the direction that is being tested, so a tilt of the spins away from that direction has no exchange field.", "The finest k-mesh has 784 points. The directions' energies are summed on it by tetrahedra, which have no smearing but converge more slowly with the k-mesh. The density, the spin and orbital moments and the elements' shares have a Gaussian smearing of 0.1 eV. The PAW data and the cutoff, of 627 eV, are the defaults of the DFT code."]}, "run_times": {"this_property": ["r²SCAN single point (24 atoms, 98 k-points, spin-polarised): 49 s on 8 vCPUs (Intel Xeon).", "NumPy and SciPy, dipolar sum over the spin density: 12 s on 8 vCPUs (Intel Xeon).", "r²SCAN single point with force-theorem magnetic anisotropy, continued from the converged state, 2 runs (24 atoms, 98 k-points, spin-polarised): 4.5 min and 8.3 min (784-point k-mesh for the non-self-consistent bands) on 8 vCPUs (Intel Xeon).", "Together these used 1.8 vCPU-hours."]}}